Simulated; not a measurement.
{"formula": "MgTe", "space_group": "P6_3mc", "property": "point defect", "of": {"defect": "Sc on Mg's site"}, "method": {"name": "r²SCAN+rVV10 supercell at one k-point, searched from several starting structures in PBEsol, corrected for its size, and set against HSE06's band edges", "program": "VASP 6.6.1, with our DFT code for the band edges and the permittivity, and pydefect 0.10.1 for the correction", "known_error": "Twenty donors' levels were 0.15 eV from measured ones on average, but the seven deeper than 0.1 eV were 0.4 off and the worst 1.4; formation energies were 0.5 eV off for Schottky and Frenkel pairs, nearly all in halides, and a like calculation of neutral oxygen vacancies was 0.8 eV off."}, "notes": ["Charges from +1 to −3 were calculated, in a supercell of 48 atoms whose images lie 11.8 Å apart. There, at one mean-value k-point, away from Γ, VASP relaxed 18 defect structures with PBEsol, and then, with r²SCAN+rVV10, the best at each charge that the defect held. A relaxation stops, often at its first step in the second functional, once it is predicted to gain under 4 meV more in the first or 8 meV in the second, and that gain is counted. One that runs out of steps may have up to 50 meV left. The size correction (after Kumagai and Oba) uses a static permittivity of 7.1 to 7.5 by axis.", "Where Sc has a partly filled d or f shell, its levels are less sure, since r²SCAN misplaces such a shell.", "The remaining notes are on the crystal's structure and ground state.", "The gap in r²SCAN+rVV10 is typically 20 to 30% too narrow, by our tests.", "With spin–orbit coupling a gap in r²SCAN+rVV10 is usually too narrow, so it needn't be nearer the real one than the gap without."], "caution": "Some of these results are doubtful; see the notes after them.", "values": {"host_band_gap_eV": 3.38, "stable_charges": [1, 0], "transition_levels": [{"charges": "+1/0", "above_valence_band_eV": 2.45, "below_conduction_band_eV": 0.92}], "formation_energy_with_fermi_level_at_valence_band_top_eV": {"+1": -1.07, "0": 1.38, "-1": 4.87, "-2": 8.52}, "formation_energy_with_fermi_level_in_mid_gap_eV": 0.62, "growth_for_these_energies": {"favours_the_defect": "most", "chemical_potentials_from_elements_at_0_K_eV": {"Sc": -0.7, "Mg": 0.0}, "in_equilibrium_with": ["elemental Mg", "solid Sc₅Te₆ (structure by analogy)"]}, "unpaired_electrons": {"+1": 0, "0": 1}, "capture_of_a_carrier": {"charge_before": 0, "captures": "hole", "zero_phonon_line_eV": 2.45, "relaxation_energy_eV": 0.3, "mean_phonon_energy_meV": 25, "huang_rhys_factor": 12.2, "classical_barrier_to_nonradiative_capture_eV": 3.87, "emission_peak_if_radiative_eV": 2.15, "emission_width_at_300_K_eV": 0.3}}, "structure": {"cell": {"a": 4.559, "c": 7.426}, "sites": [["Mg", "2b", "1/3", "2/3", 0], ["Te", "2b", "1/3", "2/3", 0.3762]], "relaxed_in": "r²SCAN+rVV10", "starting_structure": "a measured one from the Crystallography Open Database"}, "ground_state": {"method": "r²SCAN+rVV10", "program": "our DFT code", "energy_above_hull_meV_per_atom": 0, "magnetic_order": "none"}, "notes_on_the_results": {"notes": ["Aligned by the mean electrostatic potential, HSE06's valence-band top lies 0.27 eV below r²SCAN+rVV10's, and its conduction-band bottom 0.03 eV below r²SCAN+rVV10's, whose gap is 3.14 eV with the supercell's settings. These values leave out spin–orbit coupling, which narrows the ground state's gap by 0.26 eV. Unless it is said below, a deep level stays put while those edges move, so its depth changes by that edge's shift.", "No negative state was found to be stable in the gap (though the crossing (0/−1) lies only 0.12 eV inside the conduction band).", "At a charge of +1, it has 4 Te at 2.79 Å, where Mg had 4 Te at 2.79 Å. At a charge of 0, with one unpaired electron and 93% of the atoms' spin on one Sc, it has 4 Te at 2.89 Å, where Mg had 4 Te at 2.79 Å.", "At a charge of −1 it or the atoms near it can rearrange, but the best such structure that was found misses being stable by 0.12 eV where it comes nearest: it has 4 Te at 2.83 to 3.09 Å and 2 Mg at 3.18 to 3.45 Å, where Mg had 4 Te at 2.79 Å, and lies 0.5 Å off the site, and one Mg atom has moved 1.2 Å towards the defect's site.", "At a charge of 0 the defect can capture a hole from the valence-band top, which frees 2.45 eV. The atoms then move, by 2.7 amu^½ Å in mass-weighted distance, and give 0.30 eV to phonons, so the emission peaks at 2.15 eV. Of that relaxation, 0.11 eV is the correction for the cell's size, mostly for the ions' polarisation beyond it. The motion and its forces are only those within the cell. By the forces that set off that motion, the phonons' mean energy is 25 meV, and so the Huang–Rhys factor is 12. That makes the band 0.20 eV wide at half its height in the cold, and 0.30 eV at 300 K. The two states' parabolas cross 3.9 eV up, which is the classical barrier to capture without light. Any error in HSE06's gap passes into these energies. Stiff modes rule the phonons' mean energy, so the Huang–Rhys factor is a lower bound. In our tests in GaN, this method's emission peaks were 0.15 to 0.9 eV too low.", "With the Fermi level at the valence-band top, the formation energy is 12.65 eV at a charge of −3. By these runs that charge is never stable, and in a larger cell the defect may not keep it.", "With the Fermi level less than 1.07 eV above the valence-band top its energy is below zero, so it would form until it had pushed the Fermi level back.", "Only the nearest neighbours are listed, so longer bonds may be left out. HSE06 often makes so wide a gap too narrow, by a few tenths of an eV or, in the widest, by over 2 eV, so levels may lie further from one edge or both than is given, and one just inside the true gap may be missed. The edges' error also passes into the formation energies of charged states, and of those with a shallow or localised carrier."]}, "run_times": {"this_property": ["Our DFT code, r²SCAN single point, 2 runs (4 atoms): 2 s (75 k-points) and 3 s (320 k-points) on 4 vCPUs (AMD EPYC).", "Our DFT code, r²SCAN single point with band energies, 3 runs (4 atoms): from 2 s (75 k-points, bands at 3 k-points) to 5 s (75 k-points, bands at 60 k-points) on 4 vCPUs (AMD EPYC), summing to 10 s.", "Our DFT code, HSE06 single point with band energies (4 atoms, 48 k-points, bands at 3 k-points): 14 s on 16 vCPUs (Intel Xeon).", "Our DFT code, r²SCAN DFPT Γ-point phonons, permittivity and Born charges with their ground state (4 atoms, 75 k-points, 600-point k-mesh for the field's response in a reduced basis): 68 s on 4 vCPUs (AMD EPYC).", "pydefect, finite-size charge corrections, 21 runs: 2 to 3 s each on 4 vCPUs, summing to 44 s.", "Its runs, timed or not, include those on the perfect crystal, and any on an element, but not those behind its hull of competing phases."]}}